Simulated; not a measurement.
{"formula": "LiHo3Ge2O8F2", "space_group": "C2/c", "property": "phonon spectrum", "method": {"name": "harmonic phonons by finite displacements in r²SCAN", "program": "Our DFT code for the forces and phonopy 4.13 for the interpolation, with our own scripts for the force constants and sums", "known_error": "In our tests of r²SCAN on insulators without moments, the highest optical frequency at Γ, without any longitudinal shift, was typically 1.3% from the measured one (91 crystals) and the entropy at 298 K 1.2% (62), with nine in ten within about 6 and 4%, but one soft polar mode was 30% too low."}, "notes": ["The force constants are from frozen waves at 6 distinct wavevectors, on a superlattice that is at least 10 Å across.", "The LO–TO splitting is from Born charges and ε∞ found by perturbation theory in our DFT code with r²SCAN.", "The optical frequencies at Γ are without the shift of the longitudinal modes.", "The sums over the modes are given whether or not the crystal survives to each temperature, and leave out anharmonicity and thermal expansion.", "The sums also lack the part of the 4f electrons that are held in the core.", "An instability between the calculated wavevectors could be missed, as could a weak one to a uniform strain.", "The Debye temperature is that of a Debye spectrum with the same mean frequency, and can lie far from the usual one, which rests on the sound waves.", "The dispersion's lines are in the reciprocal axes of the conventional cell, and run from Γ up to the wave that doubles the primitive cell. A point with * is interpolated, which is least sure for the lowest branches, and can make a real mode imaginary. At ζ = 0 the longitudinal modes have their shift for that direction. Only the lowest and the highest modes are listed, and … stands for the rest.", "Wavevectors q are in the reciprocal axes of the conventional cell.", "Our tests of these vibrations against measurement had no crystal with a partly filled 4f shell in the core.", "The remaining notes are on the crystal's structure and ground state.", "Ho is calculated as trivalent, with its 4f electrons held in the core, so their moment and levels are left out. Its PAW file is pslibrary's, regenerated with an added f projector that was set by agreement with VASP.", "The gap in r²SCAN is usually too narrow, but the 4f levels that are left out, above all Pr's and Tb's, can really lie inside a wide gap, and make the real one narrower still."], "structure": {"cell": {"a": 17.533, "b": 5.04, "c": 11.574, "beta": 130.71}, "sites": [["Li", "4c", 0.25, 0.25, 0], ["Ho", "4e", 0, 0.7104, 0.25], ["Ho", "8f", 0.1212, 0.2939, 0.1496], ["Ge", "8f", 0.1455, 0.2645, 0.4901], ["O", "8f", 0.0329, 0.4229, 0.4283], ["O", "8f", 0.1321, 0.0796, 0.9756], ["O", "8f", 0.1556, 0.4313, 0.3665], ["O", "8f", 0.2285, 0.4055, 0.6712], ["F", "8f", 0.0701, 0.0929, 0.6676]], "relaxed_in": "r²SCAN", "starting_structure": "a measured one from the Crystallography Open Database"}, "values": {"has_imaginary_modes": false, "highest_frequency_cm-1": 827, "optical_frequencies_at_gamma_cm-1": [84, 84, 89, 94, 95, 99, 104, 106, 113, 119, 119, 123, 125, 130, 132, 134, 144, 149, 155, 163, 166, 168, 181, 181, 182, 186, 189, 200, 209, 211, 215, 215, 218, 221, 222, 223, 242, 246, 252, 273, 274, 284, 294, 298, 308, 324, 326, 331, 341, 344, 346, 347, 351, 353, 369, 376, 378, 379, 381, 399, 403, 404, 405, 407, 420, 421, 432, 445, 446, 457, 457, 477, 481, 516, 516, 529, 548, 665, 686, 687, 727, 730, 730, 733, 748, 751, 756, 761, 785, 788, 790, 793, 796], "highest_longitudinal_frequency_at_gamma_cm-1": 827, "frequencies_at_zone_boundary_cm-1": {"q = (0, 0, 1/2)": [55, 55, 59, 59, 82, 82, 92, 92, 103, 103, 114, 114, 119, 119, 125, 125, 130, 130, 140, 140, 157, 157, 168, 168, 173, 173, 179, 179, 192, 192, 199, 199, 209, 209, 217, 217, 223, 223, 240, 240, 250, 250, 263, 263, 298, 298, 312, 312, 329, 329, 339, 339, 342, 342, 350, 350, 361, 361, 378, 378, 383, 383, 401, 401, 412, 412, 417, 417, 441, 441, 448, 448, 462, 462, 484, 484, 524, 524, 535, 535, 672, 672, 716, 716, 731, 731, 747, 747, 756, 756, 779, 779, 794, 794, 809, 809], "q = (1, 0, 1/2)": [55, 55, 61, 61, 82, 82, 89, 89, 104, 104, 113, 113, 115, 115, 124, 124, 132, 132, 136, 136, 148, 148, 159, 159, 173, 173, 179, 179, 197, 197, 204, 204, 212, 212, 221, 221, 230, 230, 235, 235, 247, 247, 278, 278, 294, 294, 296, 296, 331, 331, 340, 340, 349, 349, 351, 351, 368, 368, 377, 377, 385, 385, 400, 400, 406, 406, 413, 413, 433, 433, 449, 449, 466, 466, 482, 482, 523, 523, 558, 558, 672, 672, 718, 718, 731, 731, 753, 753, 756, 756, 785, 785, 788, 788, 792, 792], "q = (1, 0, 0)": [58, 62, 62, 74, 80, 82, 88, 91, 105, 105, 106, 115, 118, 120, 122, 129, 132, 133, 135, 139, 149, 151, 158, 167, 170, 172, 172, 182, 191, 201, 205, 206, 209, 209, 211, 222, 225, 229, 229, 241, 245, 248, 257, 259, 286, 301, 306, 312, 327, 334, 337, 339, 341, 349, 356, 361, 362, 364, 377, 378, 388, 390, 398, 399, 407, 409, 416, 423, 434, 442, 447, 448, 451, 459, 484, 506, 520, 527, 540, 547, 662, 689, 707, 720, 735, 735, 744, 747, 756, 762, 772, 780, 780, 801, 801, 806], "q = (1/2, 1/2, 1/2)": [70, 75, 77, 86, 87, 89, 90, 97, 100, 103, 112, 112, 118, 119, 126, 128, 130, 134, 139, 143, 149, 153, 162, 170, 174, 174, 178, 188, 188, 195, 201, 205, 210, 214, 218, 218, 221, 224, 235, 240, 242, 250, 253, 264, 274, 278, 283, 292, 299, 310, 317, 325, 343, 343, 356, 360, 361, 373, 378, 390, 391, 392, 401, 401, 405, 406, 418, 422, 438, 439, 444, 449, 462, 466, 500, 506, 507, 515, 528, 545, 672, 672, 702, 716, 728, 737, 737, 750, 773, 776, 780, 783, 784, 791, 797, 802], "q = (1/2, 1/2, 0)": [72, 78, 81, 85, 88, 90, 92, 94, 97, 104, 107, 114, 116, 120, 121, 128, 132, 133, 136, 145, 150, 154, 162, 170, 177, 178, 181, 184, 188, 196, 203, 206, 209, 214, 215, 217, 222, 225, 231, 236, 244, 247, 258, 262, 269, 280, 289, 294, 300, 304, 322, 328, 334, 342, 358, 360, 366, 366, 381, 387, 394, 395, 398, 399, 404, 410, 420, 421, 430, 435, 450, 453, 462, 467, 500, 501, 509, 513, 535, 540, 665, 687, 694, 717, 726, 733, 743, 756, 774, 776, 779, 781, 785, 789, 789, 809]}, "dispersion_cm-1": {"(ζ, 0, 0)": {"ζ = 0": [0, 0, 0, 84, 84, 89, 94, 95, 99, 104, 106, 117, 119, 119, 123, 125, 130, "…", 785, 790, 793, 796, 800], "ζ = 1/2*": [36, 37, 60, 75, 81, 83, 89, 96, 101, 105, 107, 113, 115, 121, 123, "…", 782, 788, 797, 800, 801], "ζ = 1": [58, 61, 62, 74, 80, 82, 88, 91, 105, 105, 106, 115, 118, 120, 122, "…", 780, 780, 801, 801, 806]}, "(0, ζ, 0)": {"ζ = 0": [0, 0, 0, 84, 84, 89, 94, 95, 101, 104, 110, 113, 119, 119, 123, 125, 130, 132, "…", 788, 790, 793, 794, 827], "ζ = 1/2*": [72, 72, 75, 86, 88, 90, 93, 95, 102, 108, 110, 113, 117, 119, 120, "…", 782, 782, 786, 791, 809], "ζ = 1": [58, 61, 62, 74, 80, 82, 88, 91, 105, 105, 106, 115, 118, 120, 122, "…", 780, 780, 801, 801, 806]}, "(0, 0, ζ)": {"ζ = 0": [0, 0, 0, 84, 89, 91, 94, 95, 99, 105, 106, 119, 119, 123, 125, 125, 130, "…", 785, 790, 793, 796, 819], "ζ = 1/4*": [29, 31, 48, 75, 81, 91, 91, 95, 97, 110, 110, 117, 118, 120, 125, "…", 782, 793, 795, 798, 816], "ζ = 1/2": [55, 55, 59, 59, 82, 82, 92, 92, 103, 103, 114, 114, 119, 119, 125, 125, 130, 130, 140, 140, 157, 157, 168, 168, 173, 173, 179, 179, 192, 192, "…", 747, 747, 756, 756, 779, 779, 794, 794, 809, 809]}}, "density_of_states": {"bin_width_cm-1": 50, "percent_of_modes": [1, 8, 13, 10, 12, 6, 7, 9, 9, 4, 5, 0, 0, 2, 5, 8, 1]}, "mean_frequency_cm-1": 348, "mean_frequency_by_element_cm-1": {"Li": 301, "Ho": 141, "Ge": 303, "O": 463, "F": 265}, "debye_temperature_of_the_mean_frequency_K": 667, "widest_gap_cm-1": 95, "branch_groups": [{"branches": 80, "range_cm-1": [0, 567], "kinetic_energy_percent": {"O": 43, "Ho": 22, "F": 15, "Ge": 13}}, {"branches": 16, "range_cm-1": [662, 827], "kinetic_energy_percent": {"O": 87, "Ge": 12}}], "zero_point_energy_meV_per_atom": 64.7, "vibrational_free_energy_meV_per_atom": {"50 K": 64, "100 K": 63, "200 K": 53, "298 K": 35, "600 K": -56, "1000 K": -232}, "vibrational_entropy_J_per_K_mol_atoms": {"50 K": 1.5, "100 K": 5.5, "200 K": 13.9, "298 K": 20.9, "600 K": 35.9, "1000 K": 48.1}, "isochoric_heat_capacity_J_per_K_mol_atoms": {"50 K": 3.4, "100 K": 8.7, "200 K": 15.7, "298 K": 19.3, "600 K": 23.1, "1000 K": 24.2}, "isochoric_specific_heat_at_298_K_J_per_g_K": 0.379, "mean_on_site_force_constant_N_per_m": {"Li": 43, "Ho": 249, "Ge": 592, "O": 244, "F": 96}, "rms_displacement_along_one_axis_at_298_K_Å": {"Li": 0.172, "Ho": 0.065, "Ge": 0.064, "O": 0.082, "F": 0.11}, "rms_displacement_along_one_axis_at_0_K_Å": {"Li": 0.103, "Ho": 0.03, "Ge": 0.034, "O": 0.055, "F": 0.065}, "rms_displacement_by_axis_at_298_K_Å": {"Li": {"a": 0.137, "b": 0.132, "c": 0.236}, "Ho": {"a": 0.064, "b": 0.068, "c": 0.062}, "Ge": {"a": 0.068, "b": 0.059, "c": 0.064}, "O": {"a": 0.086, "b": 0.08, "c": 0.084}, "F": {"a": 0.096, "b": 0.095, "c": 0.113}}}, "ground_state": {"method": "r²SCAN", "program": "our DFT code", "energy_above_hull_meV_per_atom": 7, "magnetic_order_without_4f_moments": "none"}, "notes_on_the_results": {"notes": ["The zone's boundary is listed only where a wave doubles the cell. The softest mode there has 67% of its kinetic energy on Ho, 15% on Ge and 12% on O, and moves the atoms mostly along b. Li moves furthest."]}, "run_times": {"this_property": ["Our DFT code, r²SCAN single point (32 atoms, 24 k-points): 27 s on 4 vCPUs (AMD EPYC).", "Our DFT code, r²SCAN single point, 226 runs: from 8 s (32 atoms, 24 k-points) to 36 s (64 atoms, 12 k-points) on 16 vCPUs (AMD EPYC), summing to 88 min.", "Our DFT code, r²SCAN DFPT permittivity and Born charges with their ground state (32 atoms, 24 k-points, 24-point k-mesh for the field's response in a reduced basis): 3.9 min on 16 vCPUs (AMD EPYC).", "phonopy, phonon spectrum and thermal properties from given force constants (32 atoms): 16 s on 4 vCPUs (AMD EPYC).", "phonopy, phonon density of states from given force constants (32 atoms): 7 s on 4 vCPUs (AMD EPYC).", "phonopy, phonon dispersion from given force constants (32 atoms): 2 s on 4 vCPUs (AMD EPYC).", "Together these used 24 vCPU-hours."]}}